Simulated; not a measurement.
{"title": "Selective deposition: binding and first reactions of MoOCl₄ [tetrachlorooxomolybdenum] on amorphous Al₂O₃ with 7.2 F per nm²", "notation": "A star marks what is bound to the surface.", "series": [{"series": "Selective deposition: MoOCl₄ [tetrachlorooxomolybdenum] on each surface", "what_changes": "the surface"}, {"series": "Selective deposition: each precursor on amorphous Al₂O₃ with 7.2 F per nm²", "what_changes": "the precursor"}], "method": {"slab": "The slab was cut from a glass that the learned potential PET-MAD-S 1.6 quenched from the melt, and that r²SCAN+rVV10 relaxed to zero stress. Its lower part is held, and carries three split water molecules. That potential placed the water, and annealed the slab, and r²SCAN+rVV10 then chose among several forms. The top's F atoms took the places of the hydroxyls from four split water molecules. For this record DFT relaxed all but the 52 held atoms of the slab's 103 (Al₃₆H₆O₅₃F₈), in a periodic cell of 10.36 by 10.70 Å at 90° (1.11 nm²) that is 30 Å high.", "dft": "Plane-wave PAW DFT, with a cutoff of 570 eV (around which the plane waves fade out), the Γ point alone, Gaussian smearing of 0.01 eV and a dipole correction. Each gas is one molecule in a box, at the same cutoff. Structures were converged on r²SCAN+rVV10's own forces, to 0.03 eV/Å unless a doubt says otherwise, by our optimiser, in which a learned potential only chooses the next point. Each energy is then a single point with a search for lower electronic states, magnetic ones included. The values in HSE06-D3(BJ), optB88-vdW, rev-vdW-DF2 and ωB97M-V are such single points on r²SCAN+rVV10's structures, and not those methods' own minima or saddles. ωB97M-V was run only where r²SCAN+rVV10 gives the slab a gap of over 1.2 eV in all the states concerned.", "search_for_poses": "Poses of the whole molecule were proposed by the learned potential PET-MAD-S 1.6.0 and another learned potential, from 208 starts and by brief heating. DFT relaxed 6 of the lowest. The bound state is the lowest that stayed whole, of those and of the reactions' own starts, and a lower one may exist.", "search_for_reactions": "The sorts of reaction were chosen by rule, from the molecule's groups and the face's sites. Each was searched with the potential PET-MAD (PET-MAD-S 1.6, learned from r²SCAN without spin), with D3(BJ) added, from many docked starts at a few sites of each kind and from the lowest poses, by climbing from half-made bonds and by driving them. A second search with a learned potential proposed further paths. DFT followed the likeliest paths of the likeliest sorts, going by their tops and by how firmly their products are held. A product is its own path's, and a lower one may lie at another site. A saddle has a negative curvature in DFT, and was followed down on both sides. No barrier was searched for between the gas, the bound state and a path's own start. A lower path, or another reaction altogether, may exist.", "warnings": "The optimiser's points go through the program's interface for dynamics, which can warn of a trajectory's energy whenever the search jumps to an unrelated structure. A real change of electronic state at a given structure shows against its single point, and is then listed as a doubt.", "states": "All of these are r²SCAN+rVV10's, unless a key names another method. An atom's number is its place in the cell, and a bonded neighbour is any atom within about 1.3 times the sum of the covalent radii, which at a saddle can be a mere contact. Energies count from the surface before the step, with any arriving gas far away. An imaginary wavenumber is from DFT's curvature along a direction that the optimiser's model gave, so its size is a lower limit. A slab's gap and edges are those of the whole thin slab at its k-points, surface states and underside included, so they aren't the material's own. Where a molecule has no bound empty level, its LUMO is a state of its box. The dipole is the whole cell's, and is positive where its positive end is on top. Lists of vibrations hold the other atoms still, and so can give a smaller imaginary one. Positions are those of the molecule and the atoms that hold it, with the vacuum along +z."}, "known_errors": ["This method's transition states missed our check against measurements: r²SCAN+rVV10 put 18 of 19, mostly of small molecules on silicon and metals, lower against the gas than experiments do, and was off by 0.38 eV on average (76% of their mean size, or 3.7 decades in a rate at 250 °C), and rev-vdW-DF2 by 0.30 eV (59%). A second check judged r²SCAN+rVV10's mean errors by pass marks that we fixed beforehand. Its measurements are mostly of small molecules, and its desorptions mostly of weakly bound ones, near 200 K. The 55 free-energy barriers to desorption from metals were 22% off, mostly too high, which passes, but is no better than guessing one value for all (rev-vdW-DF2 was 30% off, mostly too low, and misses). Without Au and Ag r²SCAN+rVV10's error is 32%, which would miss. The 31 on bare oxides and graphite were 18% off, which passes (rev-vdW-DF2 was 29% off, and misses). The 20 prefactors of desorption were 1.5 decades off, mostly too high, which only just passes, but is no better than guessing one value for all. The 16 free-energy barriers to a first reaction on metals were 26% off, mostly too low, which misses (rev-vdW-DF2 was 26% off, mostly too low, and misses). The 14 free-energy barriers to a layer's decomposition on metals were 51% off, mostly too high, which misses, and is no better than guessing one value for all (rev-vdW-DF2 was 50% off, and misses). The worst was four times too high, in a perfect layer that left its fragments no free site, and 3 more layers gave no value. The 10 chances that a precursor reacts at a collision were 4.2 decades off, too high in 8, which misses, and is no better than guessing one value for all (rev-vdW-DF2 was 4.0 decades off, too high in 8, and misses). About half of those references are our estimates from the dose that saturates a face, whereas the calculation is for its best site. The 12 chances that H₂ or CH₄ reacts at a collision with a metal were 1.6 decades off, too high in 12, which passes (rev-vdW-DF2 was 1.0 decades off, too high in 10, and passes). The 43 full layers' densities were 27% off, which misses. On metals the outcome was right for 42 of 43 molecules that react on heating, and 18 of 27 that leave whole, which misses. Another 5 of its slowest cases hadn't ended. No rate was checked for a precursor of Mo, Ru or Hf, on a native oxide, or for any precursor on a layer.", "In r²SCAN+rVV10, 39 bound states moved by 0.02 eV on average (1% of the binding), and by 0.2 eV at most. The tops of 34 fastest reactions moved by 0.11 eV (11% of the barrier): four were lower by 0.1 to 0.5 eV, and three were higher, the worst by 0.8 and 1.2 eV. Once a slower reaction's top fell by 0.5 eV, which made it the fastest. Both searches share their potentials and their rules for sites, so they can miss the same path.", "Outside the rates, energies are electronic ones, extrapolated to no smearing, with no zero-point, thermal or entropy terms and no spin–orbit coupling. They hold for this slab and coverage, and the slab's size wasn't varied for this case.", "The face is one ideal slab, without steps, defects or impurities other than any that its description names, and it carries one such molecule in each cell.", "These are calculated steps on ideal slabs, and no forecast of whether or where a film grows, even where the methods agree. A rule that we built on such steps called 22 of 50 published cases of selective deposition rightly (44%), where always saying “no selectivity” gets 25.", "The fluorinated Al₂O₃ slab isn't in its lowest form. The values here count from the slab as it was prepared, unless they say otherwise."], "doubts": ["This is one patch of 1.1 nm² of one glass, whose sites differ from each other and from other patches'.", "Some of these results are doubtful; see the notes after them."], "binding": {"value": {"quantity": "adsorption energy, which is negative where it binds. With its sign turned it's the barrier to desorption, if none lies in the way of adsorption", "eV": {"r²SCAN+rVV10": -1.26, "HSE06-D3(BJ)": -1.35, "optB88-vdW": -1.29, "rev-vdW-DF2": -1.08, "ωB97M-V": -1.32}, "agreement": "The slab's 5 methods with dispersion agree on the sign, and span 0.27 eV, or 21% of r²SCAN+rVV10's value."}, "relaxed_poses_above_the_lowest_in_r²SCAN+rVV10_eV": "0.00, 0.01, 0.26, 0.31 (it reacted), 0.32, 0.32. These are the relaxations' own energies, before any search for a lower magnetic state.", "held_by": "1 bond between its Cl and the face's Al and 1 bond between its Mo and the face's F", "shortest_distances_Å": {"its Cl to the face's Al": 2.33, "its Mo to the face's F": 2.27}, "its_most_stretched_bond": "Mo–Cl, by 13%", "states": {"the surface alone": {"bonded_neighbours_Å": {"Al89": "F71 1.79, O81 1.80, O78 1.88, O90 1.88, O56 1.88", "F100": "Al75 1.72, Al84 2.03"}, "bader_charges_e": {"Al89": 2.6, "F100": -0.9}, "gap_eV": {"r²SCAN+rVV10": 4.51, "HSE06-D3(BJ)": 5.56}, "band_edges_from_the_vacuum_eV": {"r²SCAN+rVV10": {"highest_filled": -8.38, "lowest_empty": -3.87}, "HSE06-D3(BJ)": {"highest_filled": -9.28, "lowest_empty": -3.71}}, "dipole_e_Å": -1.35}, "the free molecule": {"bonded_neighbours_Å": {"Mo104": "O105 1.65, Cl109 2.29, Cl106 2.29, Cl108 2.29, Cl107 2.29", "Cl108": "Mo104 2.29"}, "bader_charges_e": {"Mo104": 2.39, "Cl108": -0.44}, "homo_lumo_gap_eV": {"r²SCAN+rVV10": 1.66, "HSE06-D3(BJ)": 2.49}}, "the bound molecule": {"bonded_neighbours_Å": {"Al89": "F71 1.81, O81 1.83, O90 1.87, O78 1.93, O56 2.23, Cl108 2.33", "F100": "Al75 1.72, Mo104 2.27", "Mo104": "O105 1.65, Cl107 2.23, Cl106 2.26, Cl109 2.27, Cl108 2.59, F100 2.27", "Cl108": "Al89 2.33, Mo104 2.59"}, "bader_charges_e": {"Al89": 2.6, "F100": -0.87, "Mo104": 2.45, "Cl108": -0.69, "sum over the atoms from the gas": 0.02}, "gap_eV": {"r²SCAN+rVV10": 1.84, "HSE06-D3(BJ)": 2.81}, "dipole_e_Å": -1.05}}, "vibrations": {"method": "r²SCAN+rVV10, harmonic, with imaginary wavenumbers written as negative", "moving_atoms": "Cl4FMoO", "zero_point_energy_less_the_reactants_eV": 0.02, "wavenumbers_per_cm": [1051, 560, 419, 417, 376, 282, 273, 259, 244, 226, 204, 183, 163, 140, 131, 88, 79, 61, 54, 39, 19]}, "positions_Å": "O56 8.63 5.94 13.50; F71 9.01 6.74 15.85; Al75 9.49 2.70 16.13; O78 6.49 7.03 14.84; O81 6.18 4.62 15.01; Al89 7.64 5.61 15.47; O90 8.75 4.11 15.37; F100 8.41 2.44 17.44; Mo104 7.28 3.43 19.15; O105 6.48 4.22 20.36; Cl106 5.52 2.83 17.85; Cl107 7.58 1.43 20.11; Cl108 7.13 5.60 17.74; Cl109 9.38 4.22 19.51"}, "reactions": [{"sort": "a swap of its Cl for the face's F", "equation": "F* + MoOCl₄ → Cl* + MoOFCl₃", "reacting_bonds": {"where_the_path's_search_began": "in place of a F atom bonded to one Al", "bonds_to_form": ["Mo104–F102", "Cl109–Al75"], "bonds_to_break": ["Mo104–Cl109"], "bonds_free_to_break_or_stay": ["F102–Al75"]}, "outcome": "One saddle was found on the path. Another proposed path has a saddle 0.17 eV lower in r²SCAN+rVV10, but was passed over, as its product was poorer or its other stages higher or not found.", "values": [{"quantity": "barrier, from the bound molecule to the highest saddle", "eV": {"r²SCAN+rVV10": 0.96, "HSE06-D3(BJ)": 0.99, "optB88-vdW": 1.0, "rev-vdW-DF2": 1.07}, "agreement": "The slab's 4 methods with dispersion span 0.11 eV, or 11% of r²SCAN+rVV10's value."}, {"quantity": "energy of the highest saddle, from the reactants apart", "eV": {"r²SCAN+rVV10": -0.31, "HSE06-D3(BJ)": -0.36, "optB88-vdW": -0.29, "rev-vdW-DF2": -0.01}, "agreement": "The slab's 4 methods with dispersion agree on the sign, and span 0.35 eV, or 113% of r²SCAN+rVV10's value."}, {"quantity": "reaction energy with all the products on the surface, from the reactants apart", "eV": {"r²SCAN+rVV10": -0.44, "HSE06-D3(BJ)": -0.51, "optB88-vdW": -0.43, "rev-vdW-DF2": -0.15}, "agreement": "The slab's 4 methods with dispersion agree on the sign, and span 0.36 eV, or 82% of r²SCAN+rVV10's value."}, {"quantity": "reaction energy with the by-product in the gas, from the reactants apart", "eV": {"r²SCAN+rVV10": 0.09, "HSE06-D3(BJ)": 0.09, "optB88-vdW": 0.13, "rev-vdW-DF2": 0.14}, "agreement": "The slab's 4 methods with dispersion agree on the sign, and span 0.05 eV, about a value near zero."}, {"quantity": "desorption energy of the by-product, which includes the surface's relaxation afterwards, with no barrier searched for", "eV": {"r²SCAN+rVV10": 0.54, "HSE06-D3(BJ)": 0.6, "optB88-vdW": 0.56, "rev-vdW-DF2": 0.29}, "agreement": "The slab's 4 methods with dispersion agree on the sign, and span 0.31 eV, or 57% of r²SCAN+rVV10's value."}], "states": [{"state": "the path's start", "is": "a minimum", "energy_eV": -1.01, "lengths_Å": {"Mo104–F102": 2.33, "Cl109–Al75": 3.08, "Mo104–Cl109": 2.34, "F102–Al75": 1.7}, "bonded_neighbours_Å": {"Al75": "F102 1.70, F100 1.71, O90 1.77, O77 1.82", "F102": "Al75 1.70, Mo104 2.33", "Mo104": "O105 1.65, Cl108 2.28, Cl106 2.28, Cl109 2.34, Cl107 2.34, F102 2.33", "Cl109": "Mo104 2.34"}, "bader_charges_e": {"Al75": 2.6, "F102": -0.88, "Mo104": 2.46, "Cl109": -0.49, "sum over the atoms from the gas": 0.0}, "gap_eV": {"r²SCAN+rVV10": 1.75, "HSE06-D3(BJ)": 2.57}, "dipole_e_Å": -1.32}, {"state": "the saddle", "is": "a saddle", "energy_eV": -0.31, "lengths_Å": {"Mo104–F102": 2.07, "Cl109–Al75": 2.21, "Mo104–Cl109": 3.27, "F102–Al75": 1.85}, "angles_deg": {"Cl109–Mo104–F102": 57, "Al75–F102–Mo104": 132, "Mo104–Cl109–Al75": 79, "F102–Al75–Cl109": 85}, "imaginary_wavenumber_per_cm": 78, "bonded_neighbours_Å": {"Al75": "F100 1.79, F102 1.85, O90 1.80, O77 1.92, Cl109 2.21", "F102": "Al75 1.85, Mo104 2.07", "Mo104": "O105 1.64, F102 2.07, Cl106 2.23, Cl108 2.28, Cl107 2.28", "Cl109": "Al75 2.21"}, "bader_charges_e": {"Al75": 2.59, "F102": -0.81, "Mo104": 2.48, "Cl109": -0.8}, "gap_eV": {"r²SCAN+rVV10": 0.85, "HSE06-D3(BJ)": 1.72}, "dipole_e_Å": -1.26}, {"state": "the path's end", "is": "a minimum", "energy_eV": -0.44, "lengths_Å": {"Mo104–F102": 2.04, "Cl109–Al75": 2.21, "Mo104–Cl109": 4.11, "F102–Al75": 1.81}, "bonded_neighbours_Å": {"Al75": "F100 1.78, F102 1.81, O90 1.79, O77 1.99, Cl109 2.21", "F102": "Al75 1.81, Mo104 2.04", "Mo104": "O105 1.65, O69 2.44, F102 2.04, Cl106 2.23, Cl108 2.28, Cl107 2.29", "Cl109": "Al75 2.21"}, "bader_charges_e": {"Al75": 2.59, "F102": -0.81, "Mo104": 2.51, "Cl109": -0.8}, "gap_eV": {"r²SCAN+rVV10": 0.69, "HSE06-D3(BJ)": 1.46}, "dipole_e_Å": -1.37, "other_bonds_since_the_reactants": "O69–Mo104 formed"}, {"state": "the surface after the step", "is": "a minimum", "lengths_Å": {"Cl109–Al75": 2.11}, "bonded_neighbours_Å": {"Al75": "F100 1.72, O90 1.78, O77 1.82, Cl109 2.11", "Cl109": "Al75 2.11"}, "bader_charges_e": {"Al75": 2.56, "Cl109": -0.83}, "gap_eV": {"r²SCAN+rVV10": 4.49, "HSE06-D3(BJ)": 5.35}, "band_edges_from_the_vacuum_eV": {"r²SCAN+rVV10": {"highest_filled": -8.35, "lowest_empty": -3.86}, "HSE06-D3(BJ)": {"highest_filled": -9.06, "lowest_empty": -3.71}}, "dipole_e_Å": -1.35}, {"state": "the leaving gas", "is": "a molecule of MoOCl₃F", "lengths_Å": {"Mo104–F102": 1.86}, "bonded_neighbours_Å": {"F102": "Mo104 1.86", "Mo104": "O105 1.65, F102 1.86, Cl106 2.28, Cl108 2.28, Cl107 2.28"}, "bader_charges_e": {"F102": -0.58, "Mo104": 2.55}, "homo_lumo_gap_eV": {"r²SCAN+rVV10": 2.11, "HSE06-D3(BJ)": 2.99}}], "vibrations_at_its_top": {"method": "r²SCAN+rVV10, harmonic, with imaginary wavenumbers written as negative", "moving_atoms": "Cl4FMoO2", "zero_point_energy_less_the_reactants_eV": 0.03, "wavenumbers_per_cm": [1067, 855, 479, 420, 410, 408, 387, 350, 309, 294, 284, 278, 253, 170, 162, 151, 121, 108, 96, 74, 68, 52, 33, -53]}, "positions_Å": {"the saddle": "Al75 9.34 2.77 16.37; O77 9.57 1.35 15.10; O90 8.70 4.11 15.36; F100 8.14 1.62 17.05; F102 11.16 3.12 16.22; Mo104 12.69 3.16 17.60; O105 12.51 3.03 19.23; Cl106 14.92 3.19 17.51; Cl107 12.36 5.41 17.42; Cl108 12.48 0.95 17.11; Cl109 9.55 3.63 18.39", "the surface after the step": "Al75 9.42 2.64 16.15; O77 9.54 1.21 15.03; O90 8.72 4.08 15.37; F100 8.31 1.76 17.13; Cl109 11.28 3.05 17.06"}}, {"sort": "scission of its Mo–Cl bond", "equation": "MoOCl₄ → MoOCl₃* + Cl*", "reacting_bonds": {"where_the_path's_search_began": "with the molecule's Mo brought to a F atom bonded to one Al, and its Cl to an Al atom bonded to one F and three O", "bonds_to_form": ["Mo104–F102", "Cl107–Al68"], "bonds_to_break": ["Mo104–Cl107"]}, "outcome": "One saddle was found on the path.", "values": [{"quantity": "barrier, from the bound molecule to the highest saddle", "eV": {"r²SCAN+rVV10": 0.48, "HSE06-D3(BJ)": 0.41, "optB88-vdW": 0.6, "rev-vdW-DF2": 0.6, "ωB97M-V": 0.53}, "agreement": "The slab's 5 methods with dispersion span 0.19 eV, or 40% of r²SCAN+rVV10's value."}, {"quantity": "energy of the highest saddle, from the reactants apart", "eV": {"r²SCAN+rVV10": -0.78, "HSE06-D3(BJ)": -0.94, "optB88-vdW": -0.69, "rev-vdW-DF2": -0.47, "ωB97M-V": -0.8}, "agreement": "The slab's 5 methods with dispersion agree on the sign, and span 0.47 eV, or 60% of r²SCAN+rVV10's value."}, {"quantity": "reaction energy with all the products on the surface, from the reactants apart", "eV": {"r²SCAN+rVV10": -1.21, "HSE06-D3(BJ)": -1.32, "optB88-vdW": -1.03, "rev-vdW-DF2": -0.86, "ωB97M-V": -1.21}, "agreement": "The slab's 5 methods with dispersion agree on the sign, and span 0.46 eV, or 38% of r²SCAN+rVV10's value."}], "notes": ["HSE06-D3(BJ)'s values are less sure, since the program warned of the path's end (dispersion reference change)."], "states": [{"state": "the saddle", "is": "a saddle", "energy_eV": -0.78, "lengths_Å": {"Mo104–F102": 2.12, "Cl107–Al68": 2.3, "Mo104–Cl107": 2.8}, "angles_deg": {"Cl107–Mo104–F102": 67, "Mo104–Cl107–Al68": 130}, "imaginary_wavenumber_per_cm": 42, "bonded_neighbours_Å": {"Al68": "O69 1.77, O52 1.79, O53 1.82, F85 1.92, Cl107 2.30", "F102": "Al75 1.81, Mo104 2.12", "Mo104": "O105 1.65, F102 2.12, Cl108 2.21, Cl106 2.27, Cl109 2.28, Cl107 2.80", "Cl107": "Al68 2.30, Al80 2.71, Mo104 2.80"}, "bader_charges_e": {"Al68": 2.58, "F102": -0.83, "Mo104": 2.47, "Cl107": -0.77, "sum over the atoms from the gas": -0.03}, "gap_eV": {"r²SCAN+rVV10": 1.6, "HSE06-D3(BJ)": 2.69}, "dipole_e_Å": -0.9, "other_bonds_since_the_reactants": "Al49–O69, Al75–O86 and Al80–Cl107 formed, and Al83–O86 and Al84–F100 parted"}, {"state": "the path's end", "is": "a minimum", "energy_eV": -1.21, "lengths_Å": {"Mo104–F102": 2.07, "Cl107–Al68": 2.24, "Mo104–Cl107": 3.95}, "bonded_neighbours_Å": {"Al68": "O69 1.77, O52 1.80, O53 1.83, F85 1.95, Cl107 2.24", "F102": "Al75 1.82, Mo104 2.07", "Mo104": "O105 1.65, F102 2.07, F100 2.23, Cl108 2.23, Cl106 2.27, Cl109 2.29", "Cl107": "Al68 2.24, Al80 2.53"}, "bader_charges_e": {"Al68": 2.58, "F102": -0.79, "Mo104": 2.54, "Cl107": -0.83, "sum over the atoms from the gas": -0.09}, "gap_eV": {"r²SCAN+rVV10": 1.29, "HSE06-D3(BJ)": 2.32}, "dipole_e_Å": -0.74, "other_bonds_since_the_reactants": "Al49–O69, Al75–O86, Al80–Cl107 and F100–Mo104 formed, and Al83–O86 and Al84–F100 parted"}]}, {"sort": "insertion of its Mo=O into the face's bond to F", "equation": "F* + MoOCl₄ → MoOFCl₄*, bound by one of its O in the place of that F", "reacting_bonds": {"where_the_path's_search_began": "at a F atom bonded to one Al", "bonds_to_form": ["Mo104–F102", "O105–Al75"], "bonds_to_break": ["F102–Al75"]}, "outcome": "One saddle was found on the path.", "values": [{"quantity": "barrier, from the bound molecule to the highest saddle", "eV": {"r²SCAN+rVV10": 1.07, "HSE06-D3(BJ)": 1.22, "optB88-vdW": 1.04, "rev-vdW-DF2": 1.07, "ωB97M-V": 1.38}, "agreement": "The slab's 5 methods with dispersion span 0.34 eV, or 32% of r²SCAN+rVV10's value."}, {"quantity": "energy of the highest saddle, from the reactants apart", "eV": {"r²SCAN+rVV10": -0.19, "HSE06-D3(BJ)": -0.14, "optB88-vdW": -0.25, "rev-vdW-DF2": -0.01, "ωB97M-V": 0.06}, "agreement": "The slab's 5 methods with dispersion disagree on the sign, and span 0.31 eV, or 163% of r²SCAN+rVV10's value."}, {"quantity": "reaction energy with all the products on the surface, from the reactants apart", "eV": {"r²SCAN+rVV10": -0.7, "HSE06-D3(BJ)": -0.69, "optB88-vdW": -0.76, "rev-vdW-DF2": -0.52, "ωB97M-V": -0.43}, "agreement": "The slab's 5 methods with dispersion agree on the sign, and span 0.33 eV, or 47% of r²SCAN+rVV10's value."}], "notes": ["HSE06-D3(BJ)'s values are less sure, since the program warned of the path's start and the saddle (dispersion reference change)."], "states": [{"state": "the saddle", "is": "a saddle", "energy_eV": -0.19, "lengths_Å": {"Mo104–F102": 2.04, "O105–Al75": 1.83, "F102–Al75": 2.43}, "angles_deg": {"Al75–F102–Mo104": 91, "F102–Al75–O105": 66}, "imaginary_wavenumber_per_cm": 117, "bonded_neighbours_Å": {"Al75": "F100 1.74, O90 1.77, O77 1.80, O105 1.83", "F102": "Mo104 2.04", "Mo104": "O105 1.77, F102 2.04, Cl108 2.24, Cl109 2.28, Cl107 2.30, Cl106 2.34", "O105": "Mo104 1.77, Al75 1.83"}, "bader_charges_e": {"Al75": 2.59, "F102": -0.75, "Mo104": 2.53, "O105": -1.03, "sum over the atoms from the gas": -0.16}, "gap_eV": {"r²SCAN+rVV10": 1.52, "HSE06-D3(BJ)": 2.46}, "dipole_e_Å": -0.94}, {"state": "the path's end", "is": "a minimum", "energy_eV": -0.7, "lengths_Å": {"Mo104–F102": 2.08, "O105–Al75": 1.82, "F102–Al75": 3.63}, "bonded_neighbours_Å": {"Al75": "F100 1.66, O90 1.76, O77 1.82, O105 1.82", "F102": "Al68 1.86, Mo104 2.08", "Mo104": "O105 1.76, F102 2.08, Cl108 2.22, Cl109 2.26, Cl107 2.31, Cl106 2.34", "O105": "Mo104 1.76, Al75 1.82"}, "bader_charges_e": {"Al75": 2.59, "F102": -0.81, "Mo104": 2.52, "O105": -1.04, "sum over the atoms from the gas": -0.11}, "gap_eV": {"r²SCAN+rVV10": 1.52, "HSE06-D3(BJ)": 2.42}, "dipole_e_Å": -0.94, "other_bonds_since_the_reactants": "Al65–O69 and Al68–F102 formed, and Al84–F100 parted"}]}], "rates": {"about": "Rates are by transition-state theory, from each named method's energies on r²SCAN+rVV10's structures, with a value for each temperature. The spread is the range of the methods' logarithms. rev-vdW-DF2 and optB88-vdW are close kin, so their agreement shows little. Gases are ideal, with their translation, rigid rotation, symmetry number and spin. Calculated vibrations are r²SCAN+rVV10's harmonic ones, of the whole molecule and of the surface's light atoms that it engages. A small imaginary one counts as real, and any under 50 cm⁻¹ is raised to that. Estimated vibrations come from a rule of ours, which turns a gas's rigid motions into soft vibrations and is fitted to calculated ones, so their prefactors are only typical ones. On 919 calculated states, most of them outside that fit, it misses the free energy's thermal part by 12% on average (about 13-fold in a rate at 280 °C), and by far more with bulky ligands, so it's shifted to match a like calculated state where there is one. Every site is taken to cover 0.2 nm², to match the calculated one, to ignore its neighbours and to trap each molecule that strikes it while it's empty. Desorption follows from that by detailed balance. “At once” marks a constant over kT/h, about 10¹³ s⁻¹, where this theory fails and no spread is given. A reaction's rate is how fast an unreacted site is converted for good, if that were its only reaction. A product can fall back until its by-product leaves, or until a further step uses it up, which is assumed to take a second. Only the time that a site spends unreacted is counted, so a rate can exceed that step's. The rate includes the wait for a molecule, so it can't exceed the collisions, and methods that all reach that limit may still differ on the barrier. Tunnelling, other conformers and a weakly bound molecule's free gliding are left out, so the spread isn't the whole error. These are single steps on an ideal face, and not rates of growth.", "celsius": [150, 250, 350, 450], "gas_pressure_Pa": 10, "log10_collisions_with_a_site_per_second": [4.2, 4.2, 4.1, 4.1], "the_whole_molecule": {"vibrations": "calculated", "entropy_of_adsorption_J_per_mol_K_at_250_C_and_1_bar": -178, "desorption": {"log10_prefactor_per_second_at_250_C": 17.2, "arrhenius_activation_energy_eV_at_250_C": {"r²SCAN+rVV10": 1.15, "rev-vdW-DF2": 0.96, "optB88-vdW": 1.18, "HSE06-D3(BJ)": 1.24, "ωB97M-V": 1.21}, "log10_rate_constant_per_second": {"r²SCAN+rVV10": [3.5, 6.2, 7.9, 9.2], "rev-vdW-DF2": [5.8, 8.0, 9.4, 10.5], "optB88-vdW": [3.2, 5.9, 7.7, 9.0], "HSE06-D3(BJ)": [2.5, 5.3, 7.2, 8.6], "ωB97M-V": [2.8, 5.6, 7.4, 8.8], "spread": [3.3, 2.7, 2.2, 1.9]}}, "log10_share_of_sites_taken_if_it_did_not_react": {"r²SCAN+rVV10": [-0.1, -2.0, -3.8, -5.1], "rev-vdW-DF2": [-1.6, -3.8, -5.3, -6.4], "optB88-vdW": [0.0, -1.8, -3.6, -4.9], "HSE06-D3(BJ)": [0.0, -1.2, -3.1, -4.5], "ωB97M-V": [0.0, -1.4, -3.3, -4.7], "spread": [1.6, 2.6, 2.2, 1.9]}}, "reactions": [{"equation": "F* + MoOCl₄ → Cl* + MoOFCl₃", "vibrations": "calculated", "over_its_transition_state_from_the_bound_molecule": {"log10_prefactor_per_second_at_250_C": 11.7, "arrhenius_activation_energy_eV_at_250_C": {"r²SCAN+rVV10": 0.96, "rev-vdW-DF2": 1.06, "optB88-vdW": 1.0, "HSE06-D3(BJ)": 0.99}, "log10_rate_constant_per_second": {"r²SCAN+rVV10": [0.3, 2.5, 4.0, 5.0], "rev-vdW-DF2": [-1.0, 1.5, 3.1, 4.3], "optB88-vdW": [-0.2, 2.1, 3.6, 4.8], "HSE06-D3(BJ)": [-0.1, 2.2, 3.7, 4.8], "spread": [1.3, 1.0, 0.9, 0.7]}}, "log10_reverse_rate_constant_per_second": {"r²SCAN+rVV10": [10.8, 11.2, 11.4, 11.5], "rev-vdW-DF2": [10.8, 11.1, 11.3, 11.5], "optB88-vdW": [10.8, 11.1, 11.3, 11.5], "HSE06-D3(BJ)": [10.7, 11.1, 11.3, 11.5], "spread": [0.1, 0.1, 0.1, 0.0]}, "desorption_of_its_by_product": {"log10_rate_constant_per_second": {"r²SCAN+rVV10": ["at once", "at once", "at once", "at once"], "rev-vdW-DF2": ["at once", "at once", "at once", "at once"], "optB88-vdW": ["at once", "at once", "at once", "at once"], "HSE06-D3(BJ)": [12.8, "at once", "at once", "at once"]}}, "log10_chance_that_a_colliding_molecule_reacts_before_it_leaves": {"r²SCAN+rVV10": [-3.2, -3.7, -4.0, -4.1], "rev-vdW-DF2": [-6.7, -6.5, -6.3, -6.2], "optB88-vdW": [-3.4, -3.8, -4.1, -4.3], "HSE06-D3(BJ)": [-2.5, -3.1, -3.5, -3.7], "spread": [4.2, 3.4, 2.8, 2.5]}, "log10_rate_per_site_per_second_if_it_were_the_only_reaction": {"r²SCAN+rVV10": [0.2, 0.5, 0.2, 0.0], "rev-vdW-DF2": [-2.5, -2.4, -2.2, -2.1], "optB88-vdW": [-0.2, 0.3, 0.0, -0.2], "HSE06-D3(BJ)": [-0.1, 1.0, 0.6, 0.4], "spread": [2.7, 3.4, 2.8, 2.5]}}, {"equation": "MoOCl₄ → MoOCl₃* + Cl*", "note": "By r²SCAN+rVV10 at 150 °C its product mostly falls back, so its rate rests on the assumed further step, and would be higher if that is quicker.", "vibrations": "calculated and estimated", "over_its_transition_state_from_the_bound_molecule": {"log10_prefactor_per_second_at_250_C": 11.7, "log10_rate_constant_per_second": {"r²SCAN+rVV10": [6.0, 7.1, 7.8, 8.3], "rev-vdW-DF2": [4.6, 5.9, 6.9, 7.5], "optB88-vdW": [4.6, 5.9, 6.9, 7.5], "HSE06-D3(BJ)": [6.9, 7.8, 8.4, 8.9], "ωB97M-V": [5.4, 6.6, 7.5, 8.0], "spread": [2.3, 1.9, 1.5, 1.4]}}, "log10_rate_per_site_per_second_if_it_were_the_only_reaction": {"r²SCAN+rVV10": [-1.6, -3.5, -5.3, -6.6], "rev-vdW-DF2": [-5.0, -6.9, -8.1, -9.0], "optB88-vdW": [-3.9, -5.2, -6.7, -7.8], "HSE06-D3(BJ)": [-1.2, -2.4, -4.4, -5.8], "ωB97M-V": [-2.3, -3.5, -5.3, -6.6], "spread": [3.8, 4.5, 3.7, 3.2]}}, {"equation": "F* + MoOCl₄ → MoOFCl₄*, bound by one of its O in the place of that F", "note": "By r²SCAN+rVV10 at 150 °C its product mostly falls back, so its rate rests on the assumed further step, and would be higher if that is quicker.", "vibrations": "calculated and estimated", "over_its_transition_state_from_the_bound_molecule": {"log10_prefactor_per_second_at_250_C": 11.7, "log10_rate_constant_per_second": {"r²SCAN+rVV10": [-1.0, 1.4, 3.1, 4.3], "rev-vdW-DF2": [-1.0, 1.4, 3.1, 4.3], "optB88-vdW": [-0.7, 1.7, 3.3, 4.5], "HSE06-D3(BJ)": [-2.8, 0.0, 1.9, 3.2], "ωB97M-V": [-4.8, -1.6, 0.5, 2.1], "spread": [4.1, 3.3, 2.8, 2.4]}}, "log10_rate_per_site_per_second_if_it_were_the_only_reaction": {"r²SCAN+rVV10": [-7.6, -8.4, -9.4, -10.1], "rev-vdW-DF2": [-9.1, -10.1, -10.9, -11.4], "optB88-vdW": [-7.1, -7.8, -8.9, -9.7], "HSE06-D3(BJ)": [-8.7, -8.5, -9.4, -10.2], "ωB97M-V": [-11.5, -11.0, -11.5, -12.0], "spread": [4.4, 3.2, 2.6, 2.3]}}]}, "notes_on_the_results": {"doubts": ["The face has rearranged under the bound molecule, in that 1 of its Al–F bonds parted. The binding includes that, and no barrier to it was searched for.", "D3's coefficients for Mo switch near these structures, by a step of about 0.08 eV for each such atom, so HSE06-D3(BJ)'s values are less sure."]}, "run_times": ["placing of the adsorbate's starts, by geometry alone: 3 s on 4 vCPUs (AMD EPYC).", "relaxations with a learned potential, and not DFT, 2 runs (109 atoms): 2 to 35 s each on one shared H100.", "anneals by molecular dynamics, and relaxations with a learned potential, and not DFT, 4 runs (103 to 109 atoms): 38 to 68 s each on one shared H100.", "search for poses with the learned potential PET-MAD-S 1.6.0 and D3 (109 atoms): 1,297 s on 16 vCPUs (AMD EPYC).", "r²SCAN+rVV10 relaxation, with the learned potential PET-MAD choosing the steps, 13 runs (103 to 109 atoms): 35 to 250 s each on 16 vCPUs (AMD EPYC, Intel Xeon).", "r²SCAN+rVV10 single point, with a search for lower electronic states, 17 runs (103 to 109 atoms): 43 to 379 s each on 16 vCPUs (AMD EPYC, Intel Xeon).", "r²SCAN+rVV10 relaxation of a molecule in the DFT code, with the learned potential PET-MAD choosing the steps, 2 runs (6 atoms): 23 to 37 s each on 8 vCPUs (AMD EPYC).", "r²SCAN+rVV10 single point of a molecule in the DFT code, with a search for lower electronic states, 2 runs (6 atoms): 49 to 66 s each on 8 vCPUs (Intel Xeon).", "search for the step's paths with the learned potential PET-MAD and D3(BJ), 3 runs (109 atoms): 3,605 to 4,172 s each on 16 vCPUs (AMD EPYC, Intel Xeon).", "first guesses at the step's saddles with the learned potential PET-MAD and D3(BJ), 3 runs (109 atoms): 272 to 464 s each on 16 vCPUs (AMD EPYC, Intel Xeon).", "searches for saddles and their ends with a learned potential, and not DFT, 9 runs (109 atoms): 18 to 300 s each on one shared H100.", "turning groups about their bonds, with no energies, 3 runs: 1 to 2 s each on 4 vCPUs (AMD EPYC).", "checks of the proposed structures with the learned potential PET-MAD and D3(BJ), 3 runs (109 atoms): 348 to 2,006 s each on 8 vCPUs (AMD EPYC).", "r²SCAN+rVV10 search for saddles and their ends in the DFT code, with the learned potential PET-MAD choosing the steps, 3 runs (109 atoms): 355 to 934 s each on 32 vCPUs (AMD EPYC, Intel Xeon).", "rev-vdW-DF2 single point of a molecule in the DFT code, with a search for lower electronic states, 2 runs (6 atoms): 24 to 36 s each on 8 vCPUs (AMD EPYC, Intel Xeon).", "optB88-vdW single point of a molecule in the DFT code, with a search for lower electronic states, 2 runs (6 atoms): 24 to 36 s each on 8 vCPUs (AMD EPYC, Intel Xeon).", "HSE06-D3(BJ) single point of a molecule in the DFT code, with a search for lower electronic states, 2 runs (6 atoms): 31 to 36 s each on 8 vCPUs (AMD EPYC, Intel Xeon).", "ωB97M-V single point of a molecule in the DFT code, with a search for lower electronic states (6 atoms): 82 s on 8 vCPUs (Intel Xeon).", "rev-vdW-DF2 single point, with a search for lower electronic states, 2 runs (103 to 109 atoms): 91 to 110 s each on 16 vCPUs (Intel Xeon).", "optB88-vdW single point, with a search for lower electronic states, 2 runs (103 to 109 atoms): 92 to 132 s each on 16 vCPUs (AMD EPYC, Intel Xeon).", "HSE06-D3(BJ) single point, with a search for lower electronic states, 2 runs (103 to 109 atoms): 130 to 136 s each on 16 vCPUs (AMD EPYC).", "ωB97M-V single point, with a search for lower electronic states, 2 runs (103 to 109 atoms): 956 to 999 s each on 16 vCPUs (AMD EPYC, Intel Xeon).", "rev-vdW-DF2 single points on 3 structures in the DFT code, with a search for lower electronic states, 2 runs (109 atoms): 189 to 358 s each on 16 vCPUs (AMD EPYC, Intel Xeon).", "optB88-vdW single points on 3 structures in the DFT code, with a search for lower electronic states, 2 runs (109 atoms): 110 to 182 s each on 16 vCPUs (AMD EPYC, Intel Xeon).", "HSE06-D3(BJ) single points on 3 structures in the DFT code, with a search for lower electronic states, 2 runs (109 atoms): 883 to 1,392 s each on 16 vCPUs (Intel Xeon).", "ωB97M-V single points on 3 structures in the DFT code, with a search for lower electronic states, 2 runs (109 atoms): 1,868 to 1,891 s each on 16 vCPUs (Intel Xeon).", "rev-vdW-DF2 single points on 4 structures in the DFT code, with a search for lower electronic states (109 atoms): 457 s on 16 vCPUs (Intel Xeon).", "optB88-vdW single points on 4 structures in the DFT code, with a search for lower electronic states (109 atoms): 171 s on 16 vCPUs (AMD EPYC).", "HSE06-D3(BJ) single points on 4 structures in the DFT code, with a search for lower electronic states (109 atoms): 623 s on 16 vCPUs (AMD EPYC).", "r²SCAN+rVV10 force constants by finite differences in the DFT code, 7 runs (103 to 109 atoms): 49 to 591 s each on 16 vCPUs (AMD EPYC, Intel Xeon).", "r²SCAN+rVV10 force constants by finite differences in the DFT code, 2 runs (6 atoms): 159 to 185 s each on 8 vCPUs (AMD EPYC)."]}